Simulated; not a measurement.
{"formula": "Na2Ca3PuS6", "space_group": "C2/m", "property": "relaxed structure and formation energy", "method": {"name": "r²SCAN", "program": "dft", "known_error": "On compounds of Pa to Cm in our tests, with or without rVV10, it missed over 50 measured formation enthalpies by 0.07 to 0.08 eV per atom and 147 volumes by 2.2% on average."}, "notes": ["A learned potential took the relaxation's first steps, and DFT finished it. No distortion of lower symmetry was looked for, except any that an order of spins or orbitals brings, so the crystal may be unstable against one.", "The values with spin–orbit coupling rest on a further run, with no atom moved and the spins started along c. All the others leave it out. With Pa to Cm we haven't tested the coupling's effect on the formation energy against measurement, and it can differ much between functionals and between programs.", "The hull is built from a list of measured and predicted phases of these elements, in the same method. Most of those were relaxed by a learned potential and then loosely by DFT, which in a few left the potential's cell as it was.", "In our tests the cohesive energies of Th to Cm missed by up to 1 eV per atom.", "The density takes Pu's mass number as 244.", "A label such as Ca1 counts that element's sites, in the structure's order.", "The formation energy is relative to bcc Na, fcc Ca, distorted δ-Pu (not its usual form, antiferromagnetic in r²SCAN, unlike the real metal) and orthorhombic S₈.", "Our list of phases has no other structure of this formula, so none was compared.", "A partly filled 5f shell has several states in r²SCAN, and a calculation can end in one that is up to 0.1 eV per atom above the lowest, with another gap and another ranking of the magnetic orders.", "The moments on plutonium are the spins alone, without the orbital moment, which opposes the spin and is usually as large or larger. The real moments on plutonium, and their order, may be quite different, or they may vanish. With five 5f electrons plutonium's real moment is about 1 μB at most, and with six it is zero, so a larger spin here doesn't mean a larger real moment.", "Plutonium has no stable isotope, so this crystal is radioactive.", "r²SCAN can choose the wrong magnetic order, or give one to a crystal that really has none."], "caution": "Some of these results are doubtful; see the notes after them.", "structure": {"cell": {"a": 6.959, "b": 12.024, "c": 6.942, "beta": 109.54}, "sites": [["Na", "4g", 0, 0.166, 0], ["Ca", "2c", 0, 0, 0.5], ["Ca", "4h", 0, 0.3293, 0.5], ["Pu", "2b", 0, 0.5, 0], ["S", "4i", 0.2698, 0, 0.2463], ["S", "8j", 0.2411, 0.3423, 0.2503]], "relaxed_in": "r²SCAN", "before_relaxation": {"source": "a calculated one from the Alexandria database", "space_group": "C2/m", "cell": {"a": 7.01, "b": 12.109, "c": 6.93, "beta": 109.75}, "sites": [["Na", "4g", 0, 0.1662, 0], ["Ca", "2c", 0, 0, 0.5], ["Ca", "4h", 0, 0.3296, 0.5], ["Pu", "2b", 0, 0.5, 0], ["S", "4i", 0.2709, 0, 0.2443], ["S", "8j", 0.2406, 0.3428, 0.2505]]}}, "values": {"formation_energy_eV_per_atom": -2.061, "energy_above_hull_meV_per_atom": 17, "cohesive_energy_eV_per_atom": 4.51, "band_gap_eV": 0.62, "gap_is_direct": false, "least_direct_gap_eV": 0.9, "density_g_per_cm3": 3.66, "volume_Å3_per_atom": 22.81, "magnetic_order": "ferromagnetic", "kind_of_order_is_decided_in_this_method": false, "net_moment_μB_per_formula_unit": 4.0, "formation_energy_with_spin_orbit_eV_per_atom": -2.071, "band_gap_with_spin_orbit_eV": 0.69, "dimensions_of_bonding": 3, "is_polar": false, "nearest_neighbours_Å": {"Pu–S": 2.71, "Ca–S": 2.79, "Na–S": 2.88}, "neighbours": {"Na": "6 S (2 at 2.88 and 4 at 2.89 Å) [NaS₆ octahedron, angles 85 to 92°]", "Ca1": "6 S (4 at 2.79 and 2 at 2.97 Å) [CaS₆ octahedron, angles 86 to 94°]", "Ca2": "6 S (2 at 2.79, 2 at 2.83 and 2 at 2.90 Å) [CaS₆ octahedron, angles 85 to 93°]", "Pu": "6 S (2 at 2.71 and 4 at 2.74 Å) [PuS₆ octahedron]", "S1": "1 Pu at 2.71 Å, 3 Ca (2 at 2.83 and 1 at 2.97 Å) and 2 Na at 2.88 Å", "S2": "1 Pu at 2.74 Å, 3 Ca (2 at 2.79 and 1 at 2.90 Å) and 2 Na at 2.89 Å"}, "shortest_distances_of_other_pairs_Å": {"Ca–Ca": 3.96, "Na–Ca": 3.99, "Na–Na": 3.99}, "lowest_mixture_of_other_formulas": [{"formula": "CaS", "space_group": "Fm-3m", "share_of_atoms": 0.5, "formation_energy_eV_per_atom": -2.461, "structure_is_from": "the Materials Project"}, {"formula": "Na2PuS3", "space_group": "C2/m", "share_of_atoms": 0.5, "formation_energy_eV_per_atom": -1.695, "structure_is_by_analogy": true}], "energy_above_that_mixture_meV_per_atom": 17}, "notes_on_the_results": {"notes": ["Through its 6 S, Na shares edges with 3 Na, 6 Ca and 3 Pu, and corners with 6 Ca. Through its 6 S, each Ca shares edges with 4 Na, 6 Ca and 2 Pu, and corners with 4 Na and 2 Pu. Through its 6 S, Pu shares edges with 6 Na and 6 Ca, and corners with 6 Ca.", "The magnetic order is undecided, since the lowest states are too close to rank with confidence.", "The gap depends on the order: in r²SCAN and on the same k-points, another state, with opposed spins and no net moment, has a gap that is 0.12 eV wider.", "The band gap is indirect, from Γ to the zone-boundary point k = (0, 0, 0.5). Both edges of the gap belong to the majority spin. The least direct gap within one spin lies at Γ. r²SCAN puts the filled 5f levels of plutonium too high and the empty ones too low, so the real gap may be much wider than r²SCAN's. Here k is in the reciprocal axes of the conventional cell."]}, "run_times": {"relaxation_and_ground_state": ["The learned potential PET-OMat, first guess at the structure, which DFT may not use (12 atoms): 6 s on 4 vCPUs (AMD EPYC).", "r²SCAN single point, 3 runs (12 atoms, spin-polarised): from 59 s (36 k-points) to 93 s (80 k-points, light settings) on 4 vCPUs (Intel Xeon), summing to 3.9 min.", "r²SCAN single point, 11 runs (spin-polarised): from 16 s (12 atoms, 100 k-points, light settings) to 90 s (24 atoms, 48 k-points, light settings) on 16 vCPUs, summing to 8.0 min.", "r²SCAN relaxation (12 atoms, 80 k-points, spin-polarised, 6 steps): 59 s on 16 vCPUs (AMD EPYC).", "r²SCAN single point with band energies, 2 runs (12 atoms, 180 k-points, spin-polarised): 21 s (bands at 16 k-points) and 34 s (bands at 152 k-points) on 16 vCPUs (AMD EPYC).", "r²SCAN single point with band energies (12 atoms, 36 k-points, bands at 17 k-points, spin-polarised): 66 s on 4 vCPUs (Intel Xeon).", "r²SCAN+SOC single point with band energies (12 atoms, 36 k-points, bands at 17 k-points): 95 s on 16 vCPUs (Intel Xeon).", "Together these used 3.4 vCPU-hours."]}}